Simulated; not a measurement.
{"formula": "Mg4Rh5Ge", "space_group": "P4/mmm", "property": "electric field gradients and quadrupole couplings", "method": {"name": "r²SCAN", "program": "dft", "known_error": "In our tests on 74 crystals, 83 quadrupole couplings of various elements lay typically 10% from the measured ones, and within 25% four times in five, though small ones can be far off."}, "notes": ["The gradients are for atoms at rest. Vzz is the tensor's principal value of largest size. A coupling is the size of eQVzz/h, for the isotope's tabulated quadrupole moment Q (Stone, IAEA, INDC(NDS)-0833, 2021). A site's number counts its element's sites in the structure's order."], "caution": "Some of these results are doubtful; see the notes after them.", "structure": {"cell": {"a": 3.06, "c": 15.49}, "sites": [["Mg", "2g", 0, 0, 0.1002], ["Mg", "2g", 0, 0, 0.2986], ["Rh", "1c", 0.5, 0.5, 0], ["Rh", "2h", 0.5, 0.5, 0.2009], ["Rh", "2h", 0.5, 0.5, 0.4099], ["Ge", "1b", 0, 0, 0.5]], "relaxed_in": "r²SCAN", "starting_structure": "a calculated one from the Alexandria database"}, "values": {"sites": {"Mg1": {"Vzz_1e21_V_per_m2": 0.04, "asymmetry": 0.0, "Vzz_axis": "along c", "isotope": "25Mg", "quadrupole_coupling_size_MHz": 0.197, "highest_NQR_line_MHz": 0.059}, "Mg2": {"Vzz_1e21_V_per_m2": 0.34, "asymmetry": 0.0, "Vzz_axis": "along c", "isotope": "25Mg", "quadrupole_coupling_size_MHz": 1.62, "highest_NQR_line_MHz": 0.485}, "Rh1": {"Vzz_1e21_V_per_m2": 0.28, "asymmetry": 0.0}, "Rh2": {"Vzz_1e21_V_per_m2": 2.11, "asymmetry": 0.0}, "Rh3": {"Vzz_1e21_V_per_m2": -5.96, "asymmetry": 0.0}, "Ge": {"Vzz_1e21_V_per_m2": -3.99, "asymmetry": 0.0, "isotope": "73Ge", "quadrupole_coupling_size_MHz": 18.9, "highest_NQR_line_MHz": 3.15}}}, "ground_state": {"method": "r²SCAN", "program": "dft", "energy_above_hull_meV_per_atom": 73, "magnetic_order": "none"}, "notes_on_the_results": {"notes": ["At Rh1, Rh2, Rh3 and Ge, a coarser mesh of k-points may change the gradient by up to a quarter, or by 0.04 × 10²¹ V/m² where it is small."]}, "run_times": {"this_property": ["r²SCAN single point with electric field gradients (10 atoms, 2,888 k-points): 10 s on 16 vCPUs (AMD EPYC).", "r²SCAN single point with electric field gradients (10 atoms, 1,350 k-points): 56 s on 4 vCPUs (Intel Xeon).", "Together these used 6.4 vCPU-minutes."]}}